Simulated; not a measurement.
{"formula": "Ti4SnC2", "space_group": "R-3m", "property": "Mössbauer parameters", "of": {"nucleus": "119Sn"}, "method": {"name": "r²SCAN", "program": "dft", "known_error": "In our tests its isomer shifts missed 27 measured ones by 0.12 mm/s on average, and its splittings were typically a quarter off, and too large for tin(II)."}, "notes": ["The parameters are for atoms at rest. Velocities are for the γ ray of 23.87 keV. The splitting has the sign of eQVzz, for the excited level's tabulated quadrupole moment Q of −132 mb (Stone, IAEA, INDC(NDS)-0833, 2021).", "The hyperfine field rests on the calculated magnetic order, leaves out its orbital and dipolar parts, and isn't given as a value. At Sb in Pd₂MnSb it was 15% too large (Phys. Rev. C 13, OSTI 7362589).", "The isomer shift is against CaSnO₃ or SnO₂, from the density at the nucleus by a straight line that is fitted to the measured shifts of 27 sites. How well it ranks similar crystals hasn't been tested.", "Spin–orbit coupling is left out, which can move the gradients at and beside Sn. In our tests it moved some heavy elements' by next to nothing, and Bi's in Bi₂Se₃ by over half.", "The gradients are those of the magnetic state, whose order, uneven filling of the orbitals or slight distortion can give a site a gradient or an asymmetry that the structure's symmetry forbids."], "caution": "The crystal's structure or ground state is in some doubt; see the notes after the results.", "structure": {"cell": {"a": 3.126, "c": 35.395}, "sites": [["Ti", "6c", 0, 0, 0.1308], ["Ti", "6c", 0, 0, 0.2662], ["Sn", "3a", 0, 0, 0], ["C", "6c", 0, 0, 0.4312]], "relaxed_in": "r²SCAN", "starting_structure": "a calculated one from the Alexandria database"}, "values": {"sites": {"Sn": {"isomer_shift_mm_per_s": 2.04, "quadrupole_splitting_mm_per_s": 2.5, "Vzz_1e21_V_per_m2": -30.2, "asymmetry": 0, "Vzz_axis": "along c", "contact_hyperfine_field_T": null}}}, "ground_state": {"method": "r²SCAN", "program": "dft", "energy_above_hull_meV_per_atom": 71, "magnetic_order": "ferromagnetic", "kind_of_order_is_decided_in_this_method": false}, "notes_on_the_results": {"notes": ["At Sn the calculation gives a contact hyperfine field of zero.", "By Löwdin's projections, Sn's valence shell holds 1.45 s and 2.96 p electrons, of which the p orbital along the axis of Vzz holds 1.28 electrons, and the two across it 0.84 each on average. These counts move charge from anions to cations, so they compare only between sites with like neighbours, and to about 0.03 electron. In our tests such counts followed large changes of a gradient, but not always those of about 10%. In a few test crystals an s electron was worth about +3.6 mm/s of shift, and a p electron −0.4.", "The remaining notes are on the crystal's structure and ground state.", "The magnetic order is undecided, since the lowest states are too close to rank with confidence. DFT often gives a metal weak moments that the real one lacks, so this one's may not be real."]}, "run_times": {"this_property": ["r²SCAN single point with electric field gradients, 2 runs (7 atoms, spin-polarised): 25 s (2,000 k-points) and 67 s (5,292 k-points) on 16 vCPUs (AMD EPYC).", "r²SCAN single point (7 atoms, 1,024 k-points, spin-polarised): 53 s on 4 vCPUs (AMD EPYC).", "Together these used 28 vCPU-minutes."]}}